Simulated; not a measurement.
{"pair": "Pd–Hg", "atomic_numbers": [46, 80], "series": ["Short-range repulsion between Pd and another atom", "Short-range repulsion between Hg and another atom"], "about": "The energy of two neutral atoms as they're pushed together, over that of the separate atoms in the same method. It sets how an ion scatters and slows in plasma etching, sputtering and implantation. Each value is that of the lowest electronic state found with the nuclei at rest. A real collision can be too fast to stay in that state, and can eject electrons, and in a solid the neighbours change the last few eV.", "method": "All-electron calculations in PySCF, spin-unrestricted, with scalar relativity (spin-free X2C), Gaussian nuclei, density fitting and no spin–orbit coupling. The basis is Dyall's uncontracted all-electron triple-zeta one, to which we added even-tempered diffuse functions, and d and f functions in its gaps. It has no counterpoise correction. Of the functionals, r²SCAN is the main one, and only ωB97M-V has a term for dispersion.", "search": "At each distance r²SCAN searched the spins and the numbers of filled σ, π, δ and φ orbitals, in the like double-zeta basis, with real orbitals and the symmetry C2v. It moved one electron at a time, tried the neighbouring distances' configurations and orbitals, and tried opposite spins on the two atoms. The other methods ranked up to twelve of its configurations within 2 eV of its lowest, in that basis. Its own lowest few and each of theirs were then run in the triple-zeta basis, where each method gives its lowest. They all start from r²SCAN's orbitals, so they can miss a state that it puts higher or lacks, as where Hartree–Fock would part the two spins further, or slide into another of the same symmetry. No solution's stability was tested, so one may be a saddle point, and too high. For each free atom, up to eight within 2 eV were run in every method. A d-block atom was also run from every high-spin filling of its s and d orbitals, and of their hybrids. Under about 100 eV, Hartree–Fock then made a like search of its own for the pair, and gives the lower of its two results. MP2 and CCSD(T) weren't run on that search's states.", "correlated_methods": "CCSD(T) is unrestricted MP2 in the triple-zeta basis, plus the difference between CCSD(T) and MP2 in the double-zeta one, without its highest empty orbitals. For the pair it's the lowest over the configurations that are lowest in r²SCAN, ωB97M-V or MP2. A run with an amplitude over 0.6 has broken down, and isn't counted, for the pair or for an atom. CCSD(T) also needs the same Hartree–Fock determinant in both bases. So under 100 eV it isn't given where a jump in the difference between their MP2 correlation energies suggests otherwise, as at about 0.2% of points. MP2 and CCSD(T) correlate the outer 22 of the 126 electrons, and are given only at distances where a gap still lies between those and the rest. In MP2 tests of four heavy pairs that freeze shallow shells, that raised the repulsion by up to 4% at 20 to 110 eV, and by up to 16% at a few eV.", "formulas": "ZBL, Kr–C and Molière aren't calculations of this pair. They're the general screened Coulomb formulas that simulators of sputtering and implantation use, with the last two on Firsov's screening length, as in SDTrimSP's manual (Mutzke et al., report IPP 2019-02).", "numerical_checks": "A sample of 89 pairs was searched again, about twice as widely. Atoms with open d shells are the hardest to search, and there is one such atom in 39 of those pairs, and two in 14. Of the sample's 1845 distances, the second search was over 0.05 eV lower at 5 (at worst by 0.08 eV, for Mg–La at 2.2 Å, or 4% of its energy of 2.11 eV), and the first at 4 (at worst by 0.12 eV, for Br–Zr at 2 Å, or 7.1% of its energy of -1.67 eV). At 24 test geometries of 12 pairs, a much finer grid, exact integrals on the same density, and dropping fewer nearly dependent functions each moved r²SCAN's repulsion by at most 0.004 eV, and at most 0.7%.", "lab_check": "This sort of pair hasn't been checked against measurements, which we have only for pairs of noble gases. Pairs of noble gases missed our check against 26 curves of 14 pairs, which were fitted to the scattering of fast beams between 1954 and 1974, and mostly come from one review (Leonas, Sov. Phys. Usp. 15, 266 (1973)). At the middles of those curves, from 0.4 to 78 eV, r²SCAN's closest approach is off by a mean 5.4% (the mark was 5%, the signed mean is +3.7% and the worst 13%), CCSD(T)'s by 5.4% and the ZBL formula's by 9.7%. In its changes between pairs, of a mean 0.61 Å, r²SCAN is off by 21% (the mark was a third), with the right sign in 219 of the 222 over 0.1 Å.", "free_atoms_in_r²SCAN": {"Pd": {"spin": 0, "highest_filled_level_eV": -4.03, "spin_in_other_methods": {"Hartree–Fock": 2}}, "Hg": {"spin": 0, "highest_filled_level_eV": -7.01}}, "energies_eV": [{"distance_Å": 0.4, "r²SCAN": 8198.6, "LDA": 8176.8, "PBE0": 8193.1, "ωB97M-V": 8198.3, "Hartree–Fock": 8208.4, "ZBL": 8916.5, "Kr–C": 7771.7, "Molière": 9406.1}, {"distance_Å": 0.45, "r²SCAN": 5709.9, "LDA": 5693.1, "PBE0": 5706.2, "ωB97M-V": 5710.2, "Hartree–Fock": 5717.0, "ZBL": 6283.4, "Kr–C": 5407.6, "Molière": 6800.1}, {"distance_Å": 0.5, "r²SCAN": 4098.8, "LDA": 4085.3, "PBE0": 4096.2, "ωB97M-V": 4099.5, "Hartree–Fock": 4104.4, "ZBL": 4529.7, "Kr–C": 3848.2, "Molière": 4990.3}, {"distance_Å": 0.6, "r²SCAN": 2265.7, "LDA": 2255.1, "PBE0": 2263.7, "ωB97M-V": 2266.1, "Hartree–Fock": 2270.9, "ZBL": 2481.5, "Kr–C": 2055.1, "Molière": 2774.8}, {"distance_Å": 0.7, "r²SCAN": 1305.7, "LDA": 1297.4, "PBE0": 1304.2, "ωB97M-V": 1306.2, "Hartree–Fock": 1310.3, "ZBL": 1433.3, "Kr–C": 1157.4, "Molière": 1589.9}, {"distance_Å": 0.8, "r²SCAN": 767.9, "LDA": 761.9, "PBE0": 767.0, "ωB97M-V": 768.5, "Hartree–Fock": 771.0, "ZBL": 861.2, "Kr–C": 676.8, "Molière": 930.5}, {"distance_Å": 0.9, "r²SCAN": 468.1, "LDA": 463.6, "PBE0": 467.5, "ωB97M-V": 468.7, "Hartree–Fock": 470.3, "MP2": 470.4, "CCSD(T)": 470.4, "ZBL": 534.1, "Kr–C": 406.6, "Molière": 553.3}, {"distance_Å": 1.0, "r²SCAN": 297.2, "LDA": 293.7, "PBE0": 297.1, "ωB97M-V": 298.0, "Hartree–Fock": 299.5, "MP2": 299.3, "CCSD(T)": 299.2, "ZBL": 340.2, "Kr–C": 249.1, "Molière": 333.2}, {"distance_Å": 1.1, "r²SCAN": 192.0, "LDA": 189.7, "PBE0": 192.4, "ωB97M-V": 193.4, "Hartree–Fock": 194.4, "MP2": 194.0, "CCSD(T)": 194.4, "ZBL": 221.9, "Kr–C": 154.8, "Molière": 202.6}, {"distance_Å": 1.2, "r²SCAN": 125.7, "LDA": 123.6, "PBE0": 126.2, "ωB97M-V": 127.2, "Hartree–Fock": 128.1, "MP2": 127.2, "CCSD(T)": 127.7, "ZBL": 147.8, "Kr–C": 97.33, "Molière": 124.3}, {"distance_Å": 1.3, "r²SCAN": 82.23, "LDA": 80.02, "PBE0": 82.86, "ωB97M-V": 83.76, "Hartree–Fock": 85.55, "MP2": 83.06, "CCSD(T)": 83.78, "ZBL": 100.3, "Kr–C": 61.73, "Molière": 76.74}, {"distance_Å": 1.4, "r²SCAN": 53.54, "LDA": 51.65, "PBE0": 54.26, "ωB97M-V": 55.12, "Hartree–Fock": 57.54, "MP2": 53.95, "CCSD(T)": 54.93, "ZBL": 69.31, "Kr–C": 39.42, "Molière": 47.67}, {"distance_Å": 1.5, "r²SCAN": 34.59, "LDA": 33.0, "PBE0": 35.3, "ωB97M-V": 36.07, "Hartree–Fock": 38.45, "MP2": 34.69, "CCSD(T)": 35.7, "ZBL": 48.64, "Kr–C": 25.32, "Molière": 29.77}, {"distance_Å": 1.6, "r²SCAN": 21.99, "LDA": 20.66, "PBE0": 22.64, "ωB97M-V": 23.27, "Hartree–Fock": 25.31, "MP2": 22.07, "CCSD(T)": 22.89, "ZBL": 34.61, "Kr–C": 16.35, "Molière": 18.67}, {"distance_Å": 1.8, "r²SCAN": 8.122, "LDA": 7.164, "PBE0": 8.646, "ωB97M-V": 9.063, "Hartree–Fock": 10.54, "MP2": 8.123, "CCSD(T)": 8.735, "ZBL": 18.16, "Kr–C": 6.894, "Molière": 7.428}, {"distance_Å": 2.0, "r²SCAN": 2.235, "LDA": 1.521, "PBE0": 2.674, "ωB97M-V": 2.959, "Hartree–Fock": 4.137, "MP2": 2.253, "CCSD(T)": 2.71, "ZBL": 9.906, "Kr–C": 2.945, "Molière": 2.992}, {"distance_Å": 2.2, "r²SCAN": -0.071, "LDA": -0.617, "PBE0": 0.299, "ωB97M-V": 0.498, "Hartree–Fock": 1.462, "MP2": -0.006, "CCSD(T)": 0.325, "ZBL": 5.56, "Kr–C": 1.271, "Molière": 1.218}, {"distance_Å": 2.4, "r²SCAN": -0.822, "LDA": -1.243, "PBE0": -0.514, "ωB97M-V": -0.374, "Hartree–Fock": 0.412, "MP2": -0.714, "CCSD(T)": -0.48, "ZBL": 3.188, "Kr–C": 0.553, "Molière": 0.5}], "closest_approach": {"about": "The turning point of a head-on collision with that energy in the centre-of-mass frame, by interpolating each method's energies.", "values": [{"energy_eV": 1, "distance_Å": {"r²SCAN": 2.081, "LDA": 2.033, "PBE0": 2.117, "ωB97M-V": 2.14, "Hartree–Fock": 2.265, "MP2": 2.084, "CCSD(T)": 2.119, "ZBL": 2.835, "Kr–C": 2.257, "Molière": 2.244}, "formulas'_errors_in_%_of_r²SCAN's_distance": {"ZBL": 36.2, "Kr–C": 8.5, "Molière": 7.8}, "of_the_methods_but_Hartree–Fock": {"spread_in_%_of_r²SCAN's_distance": 5.1, "against_ZBL": "all stop the atoms closer together"}}, {"energy_eV": 3, "distance_Å": {"r²SCAN": 1.961, "LDA": 1.926, "PBE0": 1.983, "ωB97M-V": 1.998, "Hartree–Fock": 2.065, "MP2": 1.961, "CCSD(T)": 1.985, "ZBL": 2.422, "Kr–C": 1.996, "Molière": 1.999}, "formulas'_errors_in_%_of_r²SCAN's_distance": {"ZBL": 23.5, "Kr–C": 1.8, "Molière": 2.0}, "of_the_methods_but_Hartree–Fock": {"spread_in_%_of_r²SCAN's_distance": 3.6, "against_ZBL": "all stop the atoms closer together"}}, {"energy_eV": 10, "distance_Å": {"r²SCAN": 1.761, "LDA": 1.741, "PBE0": 1.771, "ωB97M-V": 1.78, "Hartree–Fock": 1.812, "MP2": 1.761, "CCSD(T)": 1.773, "ZBL": 1.997, "Kr–C": 1.713, "Molière": 1.735}, "formulas'_errors_in_%_of_r²SCAN's_distance": {"ZBL": 13.4, "Kr–C": -2.7, "Molière": -1.5}, "of_the_methods_but_Hartree–Fock": {"spread_in_%_of_r²SCAN's_distance": 2.2, "against_ZBL": "all stop the atoms closer together"}}, {"energy_eV": 30, "distance_Å": {"r²SCAN": 1.532, "LDA": 1.521, "PBE0": 1.537, "ωB97M-V": 1.543, "Hartree–Fock": 1.56, "MP2": 1.533, "CCSD(T)": 1.54, "ZBL": 1.643, "Kr–C": 1.462, "Molière": 1.498}, "formulas'_errors_in_%_of_r²SCAN's_distance": {"ZBL": 7.3, "Kr–C": -4.6, "Molière": -2.2}, "of_the_methods_but_Hartree–Fock": {"spread_in_%_of_r²SCAN's_distance": 1.4, "against_ZBL": "all stop the atoms closer together"}}, {"energy_eV": 100, "distance_Å": {"r²SCAN": 1.254, "LDA": 1.249, "PBE0": 1.255, "ωB97M-V": 1.258, "Hartree–Fock": 1.261, "MP2": 1.257, "CCSD(T)": 1.258, "ZBL": 1.301, "Kr–C": 1.194, "Molière": 1.245}, "formulas'_errors_in_%_of_r²SCAN's_distance": {"ZBL": 3.7, "Kr–C": -4.8, "Molière": -0.7}, "of_the_methods_but_Hartree–Fock": {"spread_in_%_of_r²SCAN's_distance": 0.7, "against_ZBL": "all stop the atoms closer together"}}, {"energy_eV": 300, "distance_Å": {"r²SCAN": 0.998, "LDA": 0.995, "PBE0": 0.998, "ωB97M-V": 0.998, "Hartree–Fock": 1.0, "MP2": 0.999, "CCSD(T)": 0.999, "ZBL": 1.029, "Kr–C": 0.962, "Molière": 1.021}, "formulas'_errors_in_%_of_r²SCAN's_distance": {"ZBL": 3.1, "Kr–C": -3.6, "Molière": 2.3}, "of_the_methods_but_Hartree–Fock": {"spread_in_%_of_r²SCAN's_distance": 0.4, "against_ZBL": "all stop the atoms closer together"}}, {"energy_eV": 1000, "distance_Å": {"r²SCAN": 0.75, "LDA": 0.748, "PBE0": 0.749, "ωB97M-V": 0.75, "Hartree–Fock": 0.75, "ZBL": 0.77, "Kr–C": 0.727, "Molière": 0.786}, "formulas'_errors_in_%_of_r²SCAN's_distance": {"ZBL": 2.7, "Kr–C": -3.1, "Molière": 4.9}, "of_the_methods_but_Hartree–Fock": {"spread_in_%_of_r²SCAN's_distance": 0.2, "against_ZBL": "all stop the atoms closer together"}}, {"energy_eV": 3000, "distance_Å": {"r²SCAN": 0.551, "LDA": 0.551, "PBE0": 0.551, "ωB97M-V": 0.551, "Hartree–Fock": 0.552, "ZBL": 0.567, "Kr–C": 0.538, "Molière": 0.586}, "formulas'_errors_in_%_of_r²SCAN's_distance": {"ZBL": 2.9, "Kr–C": -2.3, "Molière": 6.4}, "of_the_methods_but_Hartree–Fock": {"spread_in_%_of_r²SCAN's_distance": 0.1, "against_ZBL": "all stop the atoms closer together"}}]}, "momentum_transfer_cross_section": {"about": "The classical scattering integral of 1 − cos θ over the impact area, at that energy in the centre-of-mass frame, by our own quadrature. A calculated curve counts only where it's positive, so the pair's attraction is left out. The nuclear stopping is the energy that the moving atom loses to one at rest, integrated over the impact area, and so is that area times half its loss in a head-on collision. It's for the elements' mean masses, and leaves out electronic stopping.", "values": [{"energy_eV": 100, "area_Å²": {"r²SCAN": 5.63, "LDA": 5.58, "PBE0": 5.65, "ωB97M-V": 5.67, "Hartree–Fock": 5.73, "MP2": 5.65, "CCSD(T)": 5.67, "ZBL": 6.1, "Kr–C": 5.05, "Molière": 5.42}, "formulas'_errors_in_%_of_r²SCAN's_area": {"ZBL": 8.3, "Kr–C": -10.3, "Molière": -3.6}, "nuclear_stopping": {"Pd on Hg": {"energy_in_the_laboratory_eV": 153, "eV_Å²": {"r²SCAN": 390.0, "ZBL": 423.0}}, "Hg on Pd": {"energy_in_the_laboratory_eV": 288, "eV_Å²": {"r²SCAN": 736.0, "ZBL": 797.0}}}}, {"energy_eV": 300, "area_Å²": {"r²SCAN": 3.67, "LDA": 3.66, "PBE0": 3.67, "ωB97M-V": 3.68, "Hartree–Fock": 3.69, "MP2": 3.69, "CCSD(T)": 3.69, "ZBL": 3.88, "Kr–C": 3.36, "Molière": 3.73}, "formulas'_errors_in_%_of_r²SCAN's_area": {"ZBL": 5.6, "Kr–C": -8.6, "Molière": 1.6}, "nuclear_stopping": {"Pd on Hg": {"energy_in_the_laboratory_eV": 459, "eV_Å²": {"r²SCAN": 764.0, "ZBL": 807.0}}, "Hg on Pd": {"energy_in_the_laboratory_eV": 865, "eV_Å²": {"r²SCAN": 1440.0, "ZBL": 1520.0}}}}, {"energy_eV": 1000, "area_Å²": {"r²SCAN": 2.11, "LDA": 2.11, "PBE0": 2.11, "ωB97M-V": 2.11, "Hartree–Fock": 2.11, "ZBL": 2.23, "Kr–C": 1.98, "Molière": 2.29}, "formulas'_errors_in_%_of_r²SCAN's_area": {"ZBL": 5.7, "Kr–C": -6.2, "Molière": 8.5}, "nuclear_stopping": {"Pd on Hg": {"energy_in_the_laboratory_eV": 1531, "eV_Å²": {"r²SCAN": 1470.0, "ZBL": 1550.0}}, "Hg on Pd": {"energy_in_the_laboratory_eV": 2885, "eV_Å²": {"r²SCAN": 2760.0, "ZBL": 2920.0}}}}, {"energy_eV": 3000, "area_Å²": {"r²SCAN": 1.19, "LDA": 1.19, "PBE0": 1.19, "ωB97M-V": 1.19, "Hartree–Fock": 1.19, "ZBL": 1.26, "Kr–C": 1.13, "Molière": 1.34}, "formulas'_errors_in_%_of_r²SCAN's_area": {"ZBL": 5.2, "Kr–C": -5.5, "Molière": 12.0}, "nuclear_stopping": {"Pd on Hg": {"energy_in_the_laboratory_eV": 4592, "eV_Å²": {"r²SCAN": 2480.0, "ZBL": 2610.0}}, "Hg on Pd": {"energy_in_the_laboratory_eV": 8655, "eV_Å²": {"r²SCAN": 4680.0, "ZBL": 4930.0}}}}]}, "electronic_states": {"about": "In r²SCAN. The screening is the energy as a share of the bare nuclei's repulsion. The spin is the excess of electrons with one spin over those with the other, or 2S. Where S² is well over S(S + 1), the determinant mixes several spin states, and its spin needn't be the true ground state's. Other methods' spins are given where their lowest configuration's differs. A dipole is positive if the second atom's end is. The next configuration's energy is over the lowest's, and is given only where one that was run lies within 1 eV. It has to differ in its numbers of σ, π, δ or φ electrons, or of doubly filled orbitals.", "values": [{"distance_Å": 0.4, "screening": 0.0619, "electrons": "43 σ, 51 π, 24 δ, 8 φ", "spin": 2, "S²": 2.01, "highest_filled_level_eV": -4.31, "dipole_D": 0.41, "next_configuration_eV": 0.24, "starts_tried": 17}, {"distance_Å": 0.45, "screening": 0.0485, "electrons": "43 σ, 52 π, 24 δ, 7 φ", "spin": 2, "S²": 2.0, "highest_filled_level_eV": -4.67, "dipole_D": -2.07, "next_configuration_eV": 0.17, "starts_tried": 19}, {"distance_Å": 0.5, "screening": 0.0387, "electrons": "44 σ, 52 π, 24 δ, 6 φ", "spin": 0, "S²": 1.0, "highest_filled_level_eV": -4.5, "dipole_D": -5.56, "spin_in_other_methods": {"PBE0": 2, "ωB97M-V": 2, "Hartree–Fock": 2}, "next_configuration_eV": 0.33, "starts_tried": 19}, {"distance_Å": 0.6, "screening": 0.0257, "electrons": "46 σ, 52 π, 24 δ, 4 φ", "spin": 0, "S²": 0.0, "highest_filled_level_eV": -5.46, "dipole_D": 1.96, "starts_tried": 8}, {"distance_Å": 0.7, "screening": 0.0172, "electrons": "46 σ, 52 π, 24 δ, 4 φ", "spin": 0, "S²": 0.0, "highest_filled_level_eV": -5.79, "dipole_D": 1.26, "starts_tried": 6}, {"distance_Å": 0.8, "screening": 0.0116, "electrons": "46 σ, 52 π, 24 δ, 4 φ", "spin": 0, "S²": 0.0, "highest_filled_level_eV": -6.0, "dipole_D": 1.27, "starts_tried": 6}, {"distance_Å": 0.9, "screening": 0.00795, "electrons": "46 σ, 52 π, 24 δ, 4 φ", "spin": 0, "S²": 0.0, "highest_filled_level_eV": -6.26, "dipole_D": 1.37, "starts_tried": 10}, {"distance_Å": 1.0, "screening": 0.00561, "electrons": "45 σ, 53 π, 24 δ, 4 φ", "spin": 2, "S²": 2.28, "highest_filled_level_eV": -5.89, "dipole_D": -0.83, "spin_in_other_methods": {"PBE0": 0, "ωB97M-V": 0, "MP2": 0, "CCSD(T)": 0}, "next_configuration_eV": 0.13, "starts_tried": 19}, {"distance_Å": 1.1, "screening": 0.00399, "electrons": "45 σ, 53 π, 24 δ, 4 φ", "spin": 4, "S²": 6.01, "highest_filled_level_eV": -4.91, "dipole_D": -0.99, "next_configuration_eV": 0.54, "starts_tried": 16}, {"distance_Å": 1.2, "screening": 0.00285, "electrons": "45 σ, 53 π, 24 δ, 4 φ", "spin": 2, "S²": 2.33, "highest_filled_level_eV": -5.0, "dipole_D": -0.8, "spin_in_other_methods": {"Hartree–Fock": 4, "MP2": 4, "CCSD(T)": 4}, "next_configuration_eV": 0.01, "starts_tried": 19}, {"distance_Å": 1.3, "screening": 0.00202, "electrons": "46 σ, 52 π, 24 δ, 4 φ", "spin": 0, "S²": 0.0, "highest_filled_level_eV": -4.51, "dipole_D": 1.03, "spin_in_other_methods": {"Hartree–Fock": 2}, "next_configuration_eV": 0.22, "starts_tried": 14}, {"distance_Å": 1.4, "screening": 0.00141, "electrons": "46 σ, 52 π, 24 δ, 4 φ", "spin": 0, "S²": 0.0, "highest_filled_level_eV": -4.34, "dipole_D": 0.91, "spin_in_other_methods": {"Hartree–Fock": 2}, "next_configuration_eV": 0.91, "starts_tried": 13}, {"distance_Å": 1.5, "screening": 0.000979, "electrons": "46 σ, 52 π, 24 δ, 4 φ", "spin": 0, "S²": 0.0, "highest_filled_level_eV": -4.26, "dipole_D": 0.42, "starts_tried": 13}, {"distance_Å": 1.6, "screening": 0.000664, "electrons": "46 σ, 52 π, 24 δ, 4 φ", "spin": 0, "S²": 0.0, "highest_filled_level_eV": -4.25, "dipole_D": -0.01, "starts_tried": 14}, {"distance_Å": 1.8, "screening": 0.000276, "electrons": "46 σ, 52 π, 24 δ, 4 φ", "spin": 0, "S²": 0.0, "highest_filled_level_eV": -4.43, "dipole_D": -0.34, "starts_tried": 14}, {"distance_Å": 2.0, "screening": 8.44e-05, "electrons": "46 σ, 52 π, 24 δ, 4 φ", "spin": 0, "S²": 0.0, "highest_filled_level_eV": -4.55, "dipole_D": -0.35, "starts_tried": 14}, {"distance_Å": 2.2, "screening": -2.95e-06, "electrons": "46 σ, 52 π, 24 δ, 4 φ", "spin": 0, "S²": 0.0, "highest_filled_level_eV": -4.55, "dipole_D": -0.32, "starts_tried": 14}, {"distance_Å": 2.4, "screening": -3.72e-05, "electrons": "46 σ, 52 π, 24 δ, 4 φ", "spin": 0, "S²": 0.0, "highest_filled_level_eV": -4.49, "dipole_D": -0.28, "starts_tried": 15}]}, "convergence_with_the_basis": [{"distance_Å": 0.6, "r²SCAN_eV": {"double_zeta": 2290.5, "triple_zeta": 2265.7, "quadruple_zeta": 2256.6}, "triple_over_quadruple_in_%": 0.4}, {"distance_Å": 1.0, "r²SCAN_eV": {"double_zeta": 303.7, "triple_zeta": 297.2, "quadruple_zeta": 294.8}, "triple_over_quadruple_in_%": 0.8}, {"distance_Å": 1.5, "r²SCAN_eV": {"double_zeta": 35.35, "triple_zeta": 34.59, "quadruple_zeta": 34.47}, "triple_over_quadruple_in_%": 0.3}, {"distance_Å": 2.0, "r²SCAN_eV": {"double_zeta": 2.331, "triple_zeta": 2.235, "quadruple_zeta": 2.219}, "triple_over_quadruple_in_%": 0.7}], "against_VASP": {"about": "How close VASP's PAW files can come. These are other runs than those above: r²SCAN without spin and with Fermi smearing of 0.3 eV, for the pair and its atoms, so that both codes treat spin and occupations alike. The values are free energies. VASP had its PBE-made files, a cubic box of 11 Å and the stated cutoff. Its error is against PySCF with all electrons, and includes those of its frozen cores, its overlapping spheres, its cutoff and its box, and that of PySCF's basis. The box's reached 3.5% in tests with Cs, at 3 eV. VASP's error is given as a percentage only where the all-electron repulsion is over 3 eV. A null is a run that didn't converge or finish, as VASP's may not where its spheres overlap far.", "values": [{"distance_Å": 1.1, "all_electrons_eV": 192.7, "VASP_eV": {"Pd and Hg at 400 eV": 104.1, "Pd_pv and Hg at 400 eV": 169.6, "Pd_sv_GW and Hg_sv_GW at 900 eV": 215.3}, "error_in_%": {"Pd and Hg at 400 eV": -46.0, "Pd_pv and Hg at 400 eV": -12.0, "Pd_sv_GW and Hg_sv_GW at 900 eV": 11.7}}, {"distance_Å": 1.2, "all_electrons_eV": 125.8, "VASP_eV": {"Pd and Hg at 400 eV": 71.64, "Pd_pv and Hg at 400 eV": 111.6, "Pd_sv_GW and Hg_sv_GW at 900 eV": 137.4}, "error_in_%": {"Pd and Hg at 400 eV": -43.1, "Pd_pv and Hg at 400 eV": -11.3, "Pd_sv_GW and Hg_sv_GW at 900 eV": 9.2}}, {"distance_Å": 1.3, "all_electrons_eV": 82.25, "VASP_eV": {"Pd and Hg at 400 eV": 50.53, "Pd_pv and Hg at 400 eV": 73.9, "Pd_sv_GW and Hg_sv_GW at 900 eV": 87.81}, "error_in_%": {"Pd and Hg at 400 eV": -38.6, "Pd_pv and Hg at 400 eV": -10.2, "Pd_sv_GW and Hg_sv_GW at 900 eV": 6.8}}, {"distance_Å": 1.4, "all_electrons_eV": 53.7, "VASP_eV": {"Pd and Hg at 400 eV": 36.18, "Pd_pv and Hg at 400 eV": 49.22, "Pd_sv_GW and Hg_sv_GW at 900 eV": 56.0}, "error_in_%": {"Pd and Hg at 400 eV": -32.6, "Pd_pv and Hg at 400 eV": -8.3, "Pd_sv_GW and Hg_sv_GW at 900 eV": 4.3}}, {"distance_Å": 1.5, "all_electrons_eV": 34.79, "VASP_eV": {"Pd and Hg at 400 eV": 25.83, "Pd_pv and Hg at 400 eV": 32.8, "Pd_sv_GW and Hg_sv_GW at 900 eV": 35.62}, "error_in_%": {"Pd and Hg at 400 eV": -25.8, "Pd_pv and Hg at 400 eV": -5.7, "Pd_sv_GW and Hg_sv_GW at 900 eV": 2.4}}, {"distance_Å": 1.6, "all_electrons_eV": 22.2, "VASP_eV": {"Pd and Hg at 400 eV": 18.06, "Pd_pv and Hg at 400 eV": 21.65, "Pd_sv_GW and Hg_sv_GW at 900 eV": 22.49}, "error_in_%": {"Pd and Hg at 400 eV": -18.7, "Pd_pv and Hg at 400 eV": -2.5, "Pd_sv_GW and Hg_sv_GW at 900 eV": 1.3}}, {"distance_Å": 1.8, "all_electrons_eV": 8.332, "VASP_eV": {"Pd and Hg at 400 eV": 7.859, "Pd_pv and Hg at 400 eV": 8.712, "Pd_sv_GW and Hg_sv_GW at 900 eV": 8.406}, "error_in_%": {"Pd and Hg at 400 eV": -5.7, "Pd_pv and Hg at 400 eV": 4.6, "Pd_sv_GW and Hg_sv_GW at 900 eV": 0.9}}, {"distance_Å": 2.0, "all_electrons_eV": 2.435, "VASP_eV": {"Pd and Hg at 400 eV": 2.575, "Pd_pv and Hg at 400 eV": 2.731, "Pd_sv_GW and Hg_sv_GW at 900 eV": 2.467}}, {"distance_Å": 2.2, "all_electrons_eV": 0.103, "VASP_eV": {"Pd and Hg at 400 eV": 0.217, "Pd_pv and Hg at 400 eV": 0.24, "Pd_sv_GW and Hg_sv_GW at 900 eV": 0.124}}, {"distance_Å": 2.4, "all_electrons_eV": -0.681, "VASP_eV": {"Pd and Hg at 400 eV": -0.623, "Pd_pv and Hg at 400 eV": -0.617, "Pd_sv_GW and Hg_sv_GW at 900 eV": -0.663}}]}, "run_times": ["a free atom's levels in PySCF, in r²SCAN and then Hartree–Fock, to choose its frozen core, 2 runs (1 atoms): 4 to 8 s each on 16 vCPUs (AMD EPYC).", "all-electron runs of a free atom in PySCF: a search of its configurations in r²SCAN, and then LDA, PBE0, ωB97M-V, Hartree–Fock, MP2 and CCSD(T), 2 runs (1 atoms): 48 to 70 s each on 16 vCPUs (AMD EPYC, Intel Xeon).", "all-electron runs of the pair at each distance in PySCF: a search of its configurations in r²SCAN, and then LDA, PBE0, ωB97M-V, Hartree–Fock, MP2 and CCSD(T) (2 atoms): 7,114 s on 32 vCPUs (AMD EPYC).", "a search of the pair's configurations, in all-electron Hartree–Fock in PySCF (2 atoms): 3,137 s on 32 vCPUs (AMD EPYC).", "all-electron runs of a free atom in PySCF, from each high-spin filling of its s and d orbitals: r²SCAN, LDA, PBE0, ωB97M-V, Hartree–Fock, MP2 and CCSD(T) (1 atoms): 49 s on 16 vCPUs (AMD EPYC).", "all-electron r²SCAN single points without spin in PySCF, of the pair and its atoms (2 atoms): 434 s on 16 vCPUs (AMD EPYC)."]}